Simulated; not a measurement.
{"formula": "BaTi2O5", "space_group": "Pnma", "property": "core-level binding energy in X-ray photoemission", "of": {"line": "Ti 2p3/2"}, "method": {"name": "HSE06 without the valence electrons' spin–orbit coupling, with a core electron taken out of one atom in a supercell of 96 atoms, and the valence electrons relaxed (ΔSCF)", "program": "dft", "known_error": "In our tests without moments, this calculation in HSE06 missed 25 measured lines of B to Ti by 0.45 eV on average, mostly on the low side."}, "notes": ["The hole leaves the supercell charged. The DFT code adds 0.42 eV for its periodic images, with the electrons' permittivity of 4.3 to 4.4 that it gives in r²SCAN.", "Counted from the valence band's top, an energy tells as much of that top as of the atom's charge, and a spectrum that is counted from the Fermi level would lie higher.", "The sites of Ti are numbered as the structure lists them, and a value without a site is the mean over its atoms.", "The energies are the calculation's own, with no measured line to set their scale. In the supercell, the DFT code's search for a lower state of the electrons was off. Satellites, vibrations and surfaces are left out.", "The remaining notes are on the crystal's structure and ground state.", "In a wide-gap oxide of Ti, V, Nb, Ta, Mo or W, the gap in r²SCAN is typically 0 to 15% below the measured edge of absorption, by our tests."], "structure": {"cell": {"a": 10.304, "b": 3.919, "c": 10.913}, "sites": [["Ba", "4c", 0.05, 0.25, 0.177], ["Ti", "4c", 0.1468, 0.25, 0.5923], ["Ti", "4c", 0.2662, 0.25, 0.8974], ["O", "4c", 0.0996, 0.25, 0.9246], ["O", "4c", 0.1992, 0.25, 0.417], ["O", "4c", 0.2654, 0.25, 0.7201], ["O", "4c", 0.3258, 0.25, 0.0694], ["O", "4c", 0.4893, 0.25, 0.8508]], "relaxed_in": "r²SCAN", "starting_structure": "a calculated one from the Materials Project"}, "values": {"binding_energy_from_the_valence_band_top_eV": 454.83, "binding_energy_from_the_valence_band_top_by_site_eV": {"Ti1": 454.71, "Ti2": 454.94}, "counted_from": "the valence band's top"}, "ground_state": {"method": "r²SCAN", "program": "dft", "energy_above_hull_meV_per_atom": 1, "magnetic_order": "none"}, "notes_on_the_results": {"notes": ["The same calculation in plain r²SCAN gives a mean of 457.74 eV. Part of that difference is the core's own, and alike in all of the element's crystals."]}, "run_times": {"this_property": ["HSE06 single point (32 atoms, 12 k-points): 16 s on 16 vCPUs (AMD EPYC).", "r²SCAN DFPT permittivity and Born charges with their ground state (32 atoms, 24 k-points, further k-points of its own for the field's response): 19 s on 16 vCPUs (AMD EPYC).", "pydefect, image-charge correction: 1 s on 4 vCPUs (AMD EPYC).", "HSE06 ΔSCF core-level binding energy from a ground state and a spin-polarised core-hole run, 2 runs (96 atoms, 4 k-points): 41 to 49 min each on 32 vCPUs (AMD EPYC).", "r²SCAN single point (32 atoms, 12 k-points): 8 s on 4 vCPUs (AMD EPYC).", "r²SCAN ΔSCF core-level binding energy from a ground state and a spin-polarised core-hole run, 2 runs (96 atoms, 4 k-points): 86 s to 4.1 min each on 16 vCPUs.", "Together these used 49 vCPU-hours."]}}